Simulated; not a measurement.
{"formula": "LaGaO3", "space_group": "Pnma", "property": "relaxed structure and ground state", "method": {"name": "MS2", "program": "VASP 6.6.1", "in_general": "The crystal is relaxed with density functional theory in VASP, a plane-wave PAW code, using MS2, a meta-GGA functional, with spin. DFT starts from a learned potential's guess (PET-MAD or PET-OMat) where that lies near the starting structure, and from the starting structure too where the guess goes far. A few collinear magnetic orders are tried wherever a moment survives, and the relaxation keeps the starting symmetry unless such an order lowers it. All this is at 0 K, for perfectly ordered crystals, without zero-point energy, spin–orbit coupling, a Hubbard U or long-range dispersion forces. VASP gives the energies, forces and stresses, and our own optimiser moves the atoms and the cell, with the stress corrected for the finite cutoff. In our tests, runs on one structure settled in states up to 0.17 eV per atom apart, and volumes were up to 8% too small."}, "structure": {"cell": {"a": 5.5, "b": 7.785, "c": 5.508}, "sites": [["La", "4c", 0.0249, 0.25, 0.4933], ["Ga", "4a", 0, 0, 0], ["O", "4c", -0.0109, 0.25, 0.926], ["O", "8d", 0.2226, 0.54, 0.7234]], "relaxed_in": "MS2", "starting_structure": "a measured one from the Crystallography Open Database", "before_relaxation": {"space_group": "Pnma", "cell": {"a": 5.49, "b": 7.771, "c": 5.523}, "sites": [["La", "4c", 0.0175, 0.25, 0.4964], ["Ga", "4a", 0, 0, 0], ["O", "4c", 0.005, 0.25, 0.9335], ["O", "8d", 0.219, 0.5371, 0.72]]}}, "values": {"volume_Å3_per_atom": 11.79, "density_g_per_cm3": 7.23, "formation_energy_eV_per_atom": -2.775, "band_gap_eV": 3.91, "least_direct_gap_eV": 3.99, "magnetic_order": "none"}, "measured": ["Measured at an unlisted temperature: a = 5.490 Å, b = 7.771 Å and c = 5.523 Å (Vasylechko et al., Materials Research Bulletin 35, 333, 2000; COD 1526869). The relaxed volume is 0.1% larger. In the measured cell, the relaxed fractional coordinates put every atom within 0.10 Å of its measured place."], "notes_on_the_results": {"notes": ["Relaxed LaGaO₃: space group Pnma, 20 atoms in the primitive cell, 11.79 Å³ per atom, 7.23 g/cm³", "Neighbours: La has 9 O at 2.39 to 2.98 Å [3 more O at 3.13 to 3.21 Å]. Ga has 6 O (4 at 1.98 and 2 at 1.99 Å) [GaO₆ octahedron]. O1 has 2 Ga at 1.99 Å (156° apart) and 3 La (1 at 2.39, 1 at 2.59 and 1 at 2.98 Å). O2 has 2 Ga at 1.98 Å (158° apart) and 3 La (1 at 2.44, 1 at 2.61 and 1 at 2.81 Å). The shortest La–Ga distance is 3.26 Å, La–La 3.84 Å and Ga–Ga 3.89 Å.", "Formation energy: −2.775 eV per atom, from double hcp La (space group P6_3/mmc), α-Ga (space group Cmce) and O₂ molecules.", "Magnetism: no moments survive from a start with parallel spins.", "Band gap (MS2): 3.91 eV, indirect, from the zone-boundary point k = (0.5, 0, 0.5) to Γ. The least direct gap is 3.99 eV, at Γ. Here k is in the reciprocal axes of the conventional cell."]}, "run_times": {"this_calculation": ["VASP, MS2 single point (20 atoms, 24 k-points, spin-polarised, light settings): 13 min on 4 vCPUs (AMD EPYC).", "VASP, MS2 single point (20 atoms, 96 k-points): 7.2 min on 16 vCPUs (AMD EPYC).", "The learned potential PET-OMat, finite-difference Hessian to precondition DFT's relaxation (20 atoms): 13 s on 4 vCPUs (Intel Xeon).", "VASP, MS2 relaxation (20 atoms, 24 k-points, 16 steps): 88 min on 16 vCPUs (AMD EPYC).", "VASP, MS2 single point with band energies (20 atoms, 36 k-points, bands at 90 k-points): 18 min on 16 vCPUs (AMD EPYC).", "Together these used 31 vCPU-hours."]}}